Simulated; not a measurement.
{"molecule": "TeMe(OtBu)", "what": "The cross section and rate for the ionisation of (tert-butoxo)(methyl)tellurium by electrons, with its polarisability, in the gas", "formula": "C5H12OTe", "ligands": {"Me": "methyl", "OtBu": "tert-butoxo"}, "about": "Each species is calculated as one molecule in vacuum, in its lowest form found. Molecules are chosen to fill series, and some have never been made.", "series": ["The ions of MMe(OtBu), in the gas", "The ions of Te(OtBu)X, in the gas", "The ions of TeMeX, in the gas"], "method": {"structure": "The lowest form found of the neutral, a singlet, from starts that the learned potential OrbMol-v2 proposed. It was relaxed in ωB97X-D3(BJ), in PySCF.", "cross_section": "The binary-encounter-Bethe (BEB) model of Kim and Rudd (Phys. Rev. A 50, 3954), a formula with no fitted constant, on the binding and kinetic energies of Hartree–Fock orbitals from PySCF 2.15.1. Those are in def2-TZVP. The level with the largest share (93%) of the orbital that ωB97X-D3(BJ)'s ion lacks is moved to ωB97M-V's vertical ionisation energy, as is any that lies above that, and the others keep Hartree–Fock's energies, which are often too deep. The rates depend strongly on those levels, so they're rougher than the peak. It's the total over all the ions that a collision gives, but leaves out excitation followed by autoionisation. Orbitals of like energies are listed together. Atoms beyond Ne have that basis uncontracted, and SBKJC core potentials, after Huo and Kim (Chem. Phys. Lett. 319, 576). Ionisation from those cores is left out.", "on_G₀W₀'s_levels": "The same sum, on ωB97X-D3(BJ)'s orbitals in that basis, with their binding energies from PySCF's G₀W₀ (density-fitted, by analytic continuation), and with no level moved. Each estimates a band of the photoelectron spectrum, without spin–orbit coupling, though beyond about 20 eV a real band often breaks up into satellites. Levels that DFT puts deeper than 40 eV only keep DFT's energies, and are marked so. A level's make-up is Löwdin's, in the free atoms' orbitals.", "dipole_and_polarisability": "ωB97M-V without its VV10 term, in PySCF, with all electrons in x2c-TZVPPall and diffuse functions. The polarisability is the electronic part alone, from the dipole in small static fields."}, "checks_against_measurements": ["On 13 measured peak cross sections of main-group molecules (etchants, CO2 and halides of Si, Ga, Ge and Sn), BEB on Hartree–Fock's levels is off by a mean of 1.54 Å² (20.6%), and it misses the limits that were set beforehand (20% in values, 50% in their differences, and 85% of those with the right sign). Its mean signed error is -9.8%, and its largest is 3.71 Å². Its differences between related molecules are 38% off, and 10 of the 11 that are clearly not zero have the right sign. On those 13, BEB on G₀W₀'s levels is off by 22.7%, and misses the limits too. On 7 more (alcohols, oxides of nitrogen and C2H2), which are too few to judge, the two are off by 12.5% and 20.6%, or 16.1% and 19.5% with a rough value for SiMe4.", "The rates, and the cross sections away from the peak, aren't checked.", "On 240 measured photoelectron bands up to 20 eV, of 50 small closed-shell molecules with no metal (matched in order), G₀W₀ is off by a mean of 0.24 eV (1.6%) and at most 1.0 eV, which passes the limit of 3% that was set beforehand. On 58 measured first bands of closed shells, many with heavy atoms, G₀W₀ is off by a mean of 0.15 eV (1.3%) and at most 0.5 eV, which passes the limit of 3% that was set beforehand. Radicals' aren't checked.", "On 16 measured polarisabilities (of hydrides, halides, three metallocenes and OsO4), ωB97M-V is off by a mean of 0.31 Å³ (3.6%), which passes the limit of 6% that was set beforehand, as do its trends. It had no case like this one, so this counts as unchecked."], "vertical_ionisation_energy_eV": {"ωB97M-V": 7.79, "PBE0-D3(BJ)": 7.68, "r²SCAN-D4": 7.6, "B2GP-PLYP-D3(BJ)": 7.71, "CCSD(T)": 7.8}, "Hartree–Fock_orbitals_[binding_eV,kinetic_eV,electrons]": [[7.9, 16.1, 2, "moved to the ionisation energy"], [10.6, 34.3, 2], [11.9, 45.4, 2], [12.3, 35.9, 2], [13.7, 36.7, 4], [14.0, 33.8, 4], [15.0, 29.3, 4], [15.7, 25.8, 4], [16.6, 27.5, 2], [17.0, 31.5, 4], [19.5, 33.7, 2], [21.6, 30.1, 2], [25.4, 34.8, 4], [26.3, 30.3, 2], [28.8, 39.9, 2], [36.1, 66.0, 2], [305.7, 435.9, 10], [559.0, 794.5, 2]], "BEB_cross_section_Å²": {"8 eV": 0.0734, "10 eV": 0.795, "12 eV": 1.59, "15 eV": 3.32, "20 eV": 7.52, "30 eV": 13.7, "50 eV": 18.7, "70 eV": 19.7, "100 eV": 19.0, "200 eV": 14.9, "500 eV": 8.69, "1000 eV": 5.25}, "its_peak": {"eV": 72, "Å²": 19.7}, "BEB_rate_coefficient_for_Maxwellian_electrons_m³_per_s": {"kT = 2 eV": {"value": 9.3e-16, "with_the_methods'_highest_and_lowest_ionisation_energies": [9.2e-16, 1e-15]}, "kT = 3 eV": {"value": 5.5e-15, "with_the_methods'_highest_and_lowest_ionisation_energies": [5.5e-15, 5.9e-15]}, "kT = 5 eV": {"value": 3e-14, "with_the_methods'_highest_and_lowest_ionisation_energies": [3e-14, 3.1e-14]}, "kT = 10 eV": {"value": 1.4e-13, "with_the_methods'_highest_and_lowest_ionisation_energies": [1.4e-13, 1.4e-13]}}, "on_G₀W₀'s_levels": {"G₀W₀_levels_[binding_eV,kinetic_eV,electrons,make-up]": [[7.7, 18.0, 2, "88% Te 5p"], [9.7, 47.8, 2, "48% O 2p, 26% C 2p"], [10.7, 45.9, 2, "39% O 2p, 34% C 2p"], [11.5, 31.6, 2, "51% C 2p, 24% Te 5p"], [12.6, 37.0, 4, "48% C 2p, 28% H 1s"], [13.1, 38.0, 2, "44% C 2p, 25% H 1s"], [13.2, 29.5, 2, "56% C 2p, 41% H 1s"], [14.0, 29.1, 4, "55% C 2p, 32% H 1s"], [14.6, 26.1, 4, "59% C 2p, 34% H 1s"], [15.4, 29.2, 4, "60% C 2p, 22% H 1s"], [15.8, 31.5, 2, "52% C 2p, 20% H 1s"], [17.6, 37.1, 2, "31% C 2p"], [19.4, 28.9, 2, "36% Te 5s"], [22.4, 35.6, 4, "47% C 2s, 32% H 1s"], [23.0, 30.5, 2, "45% C 2s, 31% H 1s"], [24.9, 40.5, 2, "52% C 2s"], [30.2, 65.0, 2, "61% O 2s"], [279.7, 435.5, 10, "99% C 1s", "DFT's"], [522.7, 793.9, 2, "100% O 1s", "DFT's"]], "BEB_cross_section_Å²": {"8 eV": 0.0915, "10 eV": 0.817, "12 eV": 1.82, "15 eV": 4.15, "20 eV": 9.16, "30 eV": 16.1, "50 eV": 21.4, "70 eV": 22.3, "100 eV": 21.4, "200 eV": 16.6, "500 eV": 9.6, "1000 eV": 5.78}, "its_peak": {"eV": 69, "Å²": 22.3}, "BEB_rate_coefficient_for_Maxwellian_electrons_m³_per_s": {"kT = 2 eV": 1.1e-15, "kT = 3 eV": 6.5e-15, "kT = 5 eV": 3.6e-14, "kT = 10 eV": 1.7e-13}, "agreement": "Its first level, at 7.73 eV, is 1% below ωB97M-V's vertical ionisation energy. Its peak is 13% above that on Hartree–Fock's levels, and its rate at kT = 3 eV is 18% above theirs."}, "in_ωB97M-V": {"dipole_moment_D": 1.5, "mean_polarisability_Å³": 16.2}, "atoms_in_ωB97X-D3(BJ)_Å": "Te 0.000 0.000 0.000; C -1.838 -0.436 0.949; H -1.773 -1.441 1.386; H -2.079 0.305 1.721; H -2.618 -0.431 0.172; C 2.585 1.316 1.779; C 1.650 0.309 2.451; C 0.508 1.023 3.177; C 2.428 -0.582 3.420; O 1.131 -0.616 1.470; H 3.047 1.980 2.526; H 2.032 1.945 1.063; H 3.386 0.787 1.238; H -0.063 1.657 2.480; H -0.175 0.288 3.630; H 0.903 1.670 3.975; H 2.887 0.021 4.220; H 1.756 -1.323 3.878; H 3.223 -1.121 2.883", "run_times": ["ωB97X-D3(BJ) relaxations of a neutral species, with its vibrations, and its single points in four functionals and with spin–orbit coupling, and its ions at that structure, its Hartree–Fock orbitals and its dipole in small fields, in PySCF (19 atoms): 899 s on 8 vCPUs (AMD EPYC).", "ωB97X-D3(BJ) single points of a neutral and its cation, with the neutral's Hartree–Fock orbitals and G0W0 levels, in PySCF (19 atoms): 121 s on 8 vCPUs (AMD EPYC)."]}